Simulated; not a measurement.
{"formula": "C6H4Ag2N8", "space_group": "Pna2_1", "property": "electric field gradients and quadrupole couplings", "method": {"name": "r²SCAN+rVV10", "program": "dft", "known_error": "In our tests on 74 crystals, 83 quadrupole couplings of various elements lay typically 10% from the measured ones, and within 25% four times in five, though small ones can be far off."}, "notes": ["The gradients are for atoms at rest. Vzz is the tensor's principal value of largest size. A coupling is the size of eQVzz/h, for the isotope's tabulated quadrupole moment Q (Stone, IAEA, INDC(NDS)-0833, 2021). A site's number counts its element's sites in the structure's order.", "Our tests had no ²H, and no ¹⁴N in a molecule. Where water or a CH₃, NH₃ or NH₄ group turns, a measured coupling is an average, and can be far smaller.", "The remaining notes are on the crystal's structure and ground state.", "r²SCAN makes azides too stable beside N₂. So an azide can seem stable though the real one would release energy by giving off N₂.", "The gap in r²SCAN+rVV10 is typically 20 to 30% too narrow, by our tests."], "caution": "Some of these results are doubtful; see the notes after them.", "values": {"sites": {"Ag1": {"Vzz_1e21_V_per_m2": -15.7, "asymmetry": 0.22}, "Ag2": {"Vzz_1e21_V_per_m2": -11.6, "asymmetry": 0.41}, "C1": {"Vzz_1e21_V_per_m2": 2.85, "asymmetry": 0.14}, "C2": {"Vzz_1e21_V_per_m2": -1.56, "asymmetry": 0.56}, "C3": {"Vzz_1e21_V_per_m2": 3.08, "asymmetry": 0.81}, "C4": {"Vzz_1e21_V_per_m2": 3.12, "asymmetry": 0.81}, "C5": {"Vzz_1e21_V_per_m2": 2.9, "asymmetry": 0.14}, "C6": {"Vzz_1e21_V_per_m2": 3.0, "asymmetry": 0.55}, "N1": {"Vzz_1e21_V_per_m2": 3.28, "asymmetry": 0.05, "Vzz_axis": "towards a neighbouring N", "isotope": "14N", "quadrupole_coupling_size_MHz": 1.62, "highest_NQR_line_MHz": 1.24}, "N2": {"Vzz_1e21_V_per_m2": -6.74, "asymmetry": 0.84, "Vzz_axis": "at 53° to its shortest bond (to N)", "isotope": "14N", "quadrupole_coupling_size_MHz": 3.33, "highest_NQR_line_MHz": 3.2}, "N3": {"Vzz_1e21_V_per_m2": -8.85, "asymmetry": 0.34, "Vzz_axis": "at 65° to its shortest bond (to N)", "isotope": "14N", "quadrupole_coupling_size_MHz": 4.37, "highest_NQR_line_MHz": 3.65}, "N4": {"Vzz_1e21_V_per_m2": -0.74, "asymmetry": 0.41, "Vzz_axis": "towards a neighbouring N", "isotope": "14N", "quadrupole_coupling_size_MHz": 0.365, "highest_NQR_line_MHz": 0.311}, "N5": {"Vzz_1e21_V_per_m2": 6.42, "asymmetry": 0.9, "Vzz_axis": "at 37° to its shortest bond (to N)", "isotope": "14N", "quadrupole_coupling_size_MHz": 3.18, "highest_NQR_line_MHz": 3.09}, "N6": {"Vzz_1e21_V_per_m2": 4.69, "asymmetry": 0.03, "Vzz_axis": "towards a neighbouring N", "isotope": "14N", "quadrupole_coupling_size_MHz": 2.32, "highest_NQR_line_MHz": 1.76}, "N7": {"Vzz_1e21_V_per_m2": -6.18, "asymmetry": 0.79, "Vzz_axis": "at 68° to its shortest bond (to N)", "isotope": "14N", "quadrupole_coupling_size_MHz": 3.05, "highest_NQR_line_MHz": 2.89}, "N8": {"Vzz_1e21_V_per_m2": -6.81, "asymmetry": 0.25, "Vzz_axis": "at 59° to its shortest bond (to C)", "isotope": "14N", "quadrupole_coupling_size_MHz": 3.36, "highest_NQR_line_MHz": 2.73}, "H1": {"Vzz_1e21_V_per_m2": 2.89, "asymmetry": 0.05, "isotope": "2H", "quadrupole_coupling_size_MHz": 0.199, "highest_NQR_line_MHz": 0.152}, "H2": {"Vzz_1e21_V_per_m2": 2.77, "asymmetry": 0.06, "isotope": "2H", "quadrupole_coupling_size_MHz": 0.191, "highest_NQR_line_MHz": 0.147}, "H3": {"Vzz_1e21_V_per_m2": 2.89, "asymmetry": 0.05, "isotope": "2H", "quadrupole_coupling_size_MHz": 0.199, "highest_NQR_line_MHz": 0.152}, "H4": {"Vzz_1e21_V_per_m2": 2.79, "asymmetry": 0.06, "isotope": "2H", "quadrupole_coupling_size_MHz": 0.193, "highest_NQR_line_MHz": 0.148}}}, "structure": {"cell": {"a": 12.65, "b": 3.493, "c": 19.871}, "sites": [["Ag", "4a", 0.1447, 0.1579, 0], ["Ag", "4a", 0.15, 0.7929, 0.3896], ["C", "4a", 0.1386, 0.6438, 0.6753], ["C", "4a", 0.1427, 0.3927, 0.7907], ["C", "4a", 0.1543, 0.9729, 0.1542], ["C", "4a", 0.1883, 0.7113, 0.6145], ["C", "4a", 0.1969, 0.9052, 0.2173], ["C", "4a", 0.1964, 0.4846, 0.7281], ["N", "4a", 0.0079, 0.6694, 0.0359], ["N", "4a", 0.0194, 0.2742, 0.8595], ["N", "4a", 0.0374, 0.3787, 0.7966], ["N", "4a", 0.0693, 0.305, 0.5036], ["N", "4a", 0.1101, 0.2265, 0.8917], ["N", "4a", 0.1491, 0.2803, 0.4725], ["N", "4a", 0.1889, 0.2986, 0.8491], ["N", "4a", 0.2103, 0.1219, 0.1032], ["H", "4a", 0.0558, 0.7122, 0.6817], ["H", "4a", 0.0734, 0.8957, 0.1426], ["H", "4a", 0.1461, 0.8384, 0.573], ["H", "4a", 0.1472, 0.7795, 0.2559]], "relaxed_in": "r²SCAN+rVV10", "starting_structure": "a measured one from the Crystallography Open Database"}, "ground_state": {"method": "r²SCAN+rVV10", "program": "dft", "energy_above_hull_meV_per_atom": 359, "magnetic_order": "none"}, "notes_on_the_results": {"notes": ["By Löwdin's projections, N2's p orbital along the axis of Vzz holds 1.45 electrons, and the two across it 1.10 each on average; N3's p orbital along the axis of Vzz holds 1.55 electrons, and the two across it 1.11 each on average; N8's p orbital along the axis of Vzz holds 1.56 electrons, and the two across it 1.18 each on average. These counts move charge from anions to cations, so they compare only between sites with like neighbours, and to about 0.03 electron. In our tests such counts followed large changes of a gradient, but not always those of about 10%.", "Where the asymmetry is near 1, Vzz's sign and axis say little.", "The remaining notes are on the crystal's structure and ground state.", "Its volume ends 5% smaller than in the measured structure from which it began."]}, "run_times": {"this_property": ["r²SCAN+rVV10 single point with electric field gradients (80 atoms, 54 k-points): 1.8 min on 16 vCPUs (Intel Xeon).", "r²SCAN+rVV10 single point (80 atoms, 54 k-points): 2.4 min on 16 vCPUs (Intel Xeon).", "Together these used 68 vCPU-minutes."]}}